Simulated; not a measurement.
{"formula": "Ru7IrO16", "space_group": "Immm", "property": "dilute substitutional solute", "of": {"solute": "Cu"}, "method": {"name": "r²SCAN supercell, relaxed in a fixed cell and corrected for its strain", "program": "dft", "known_error": "In pure non-magnetic metals, plain r²SCAN missed 22 measured heats of solution by 0.13 eV on average and up to 0.5, 32 changes of volume by 0.6 Å³ and up to 3.8, with transition metals' the worst, and 18 bindings with a vacancy by 0.07 eV and up to 0.2, and all three heats at saturation were 0.3 to 0.7 eV too high; no compound was checked; no magnet was checked in this functional."}, "notes": ["Those differ slightly, which adds to the error of any difference between the runs, and can by itself fail a check.", "No site between the atoms was calculated. Each relaxation kept its starting symmetry, so a lower form with less would have been missed. Zero-point motion and the entropy of vibrations are left out.", "An element's sites are numbered in the order in which the structure lists them.", "The values leave out spin–orbit coupling.", "The remaining notes are on the crystal's structure and ground state.", "Without a U, r²SCAN can turn an insulating oxide or halide with moments into a metal.", "The magnetic orders were compared without spin–orbit coupling, which is strong on Ru, and can change which is lowest.", "r²SCAN can give a metal moments that are too large, or that the real one lacks, and can choose the wrong order."], "values": {"replaces": "Ru", "site": ["Ru", "4j", 0.5, 0, 0.1246], "heat_of_solution_from_its_element_eV": 0.28, "chemical_potential_of_the_replaced_atom_for_that_heat_from_its_element_eV": -1.38, "heat_of_solution_at_saturation_eV": 0.72, "change_of_volume_Å3_per_solute_atom": -1.2, "solute_moment_μB": -0.5}, "structure": {"cell": {"a": 6.351, "b": 6.353, "c": 12.48}, "sites": [["Ru", "2a", 0, 0, 0], ["Ru", "4i", 0, 0, 0.2495], ["Ru", "4j", 0.5, 0, 0.1246], ["Ru", "4j", 0.5, 0, 0.3746], ["Ir", "2c", 0.5, 0.5, 0], ["O", "4e", 0.3042, 0, 0], ["O", "4f", 0.1944, 0.5, 0], ["O", "8l", 0, 0.1956, 0.1251], ["O", "8l", 0, 0.1943, 0.3746], ["O", "8m", 0.3055, 0, 0.2497]], "relaxed_in": "r²SCAN", "starting_structure": "an ordered model of a disordered alloy, made by putting other elements into a structure from the Materials Project or the Crystallography Open Database and relaxing it with the learned potential PET-OMat"}, "ground_state": {"method": "r²SCAN", "program": "dft", "energy_above_hull_meV_per_atom": 0, "magnetic_order": "ferrimagnetic"}, "notes_on_the_results": {"notes": ["One atom of Cu took the place of one of Ru or Ir or O in a ferrimagnetic supercell of 96 atoms that repeats every 9.0 Å, and the atoms were relaxed in the fixed cell. Each of ten unlike sites was calculated.", "Its heat of solution on Ru3 is 0.28 eV, counted from fcc Cu (space group Fm-3m). That is for the growth of the host that favours the solute most, with a chemical potential, counted from the element at 0 K, of −1.38 eV for Ru, in equilibrium with O₂ gas at 1000 K and 1 bar and solid Ru₂IrO₆ from our own calculations. It would be 0.30 eV on Ir, 0.32 eV on Ru1, 0.42 eV on Ru2, 0.48 eV on Ru4, 4.92 eV on O4, 5.01 eV on O3, 5.03 eV on O1, 5.03 eV on O5 and 5.11 eV on O2, in the growth that favours each. So those differences aren't site preferences. In a growth in which the host is poorest in Ru, the Cu prefers the site of Ru3 to that of Ir by 0.02 eV. In a growth in which the host is poorest in Ir, the Cu prefers the site of Ru3 to that of Ir by 0.02 eV. In a growth in which the host is poorest in O, the Cu prefers the site of Ru3 to that of Ir by 0.02 eV. At saturation the heat on Ru3 is 0.72 eV, with chemical potentials, counted from the elements at 0 K, of −0.44 eV for Cu and −1.38 eV for Ru, in equilibrium with O₂ gas at 1000 K and 1 bar, solid Ru₂IrO₆ from our own calculations and solid CuO from the Materials Project. That heat depends on how stable solid Ru₂IrO₆ really is, for which only a predicted structure was used. The higher that is, the less dissolves.", "Relaxing moves the nearest atoms: 6 O by between 0.01 Å inwards and 0.11 Å outwards. By the cell's stress and the host's bulk modulus, each atom of Cu would shrink the crystal by 1.2 Å³, or 12% of a mean atom's volume. The Cu has a moment of 0.47 μB, against the host's. It changes the crystal's net moment by −1.12 μB."]}, "run_times": {"this_property": ["Choice of a supercell: 2 s on 16 vCPUs (AMD EPYC).", "r²SCAN single point (24 atoms, 600 k-points, spin-polarised): 73 s on 4 vCPUs (AMD EPYC 9R05).", "r²SCAN single point, 21 runs (spin-polarised): from 48 s (24 atoms, 600 k-points) to 6.3 min (96 atoms, 150 k-points) on 16 vCPUs (AMD EPYC), summing to 66 min.", "r²SCAN single point, 3 runs (96 atoms, 150 k-points, spin-polarised): 9.9 to 12 min each on 32 vCPUs (AMD EPYC), summing to 32 min.", "r²SCAN relaxation in a fixed cell, 21 runs (96 atoms, 3×3×3 k-mesh, spin-polarised): from 2.1 min (4 steps) to 10 min (12 steps) on 16 vCPUs (AMD EPYC), summing to 1.7 h.", "r²SCAN single point, 8 runs (96 atoms, spin-polarised): from 5.4 min (3×3×3 k-mesh) to 2.0 h (150 k-points) on 16 vCPUs (AMD EPYC), summing to 9.0 h.", "Together these used 206 vCPU-hours.", "Its runs, timed or not, include those on the perfect crystal, but not any shared ones behind its elements' energies and its competing phases."]}}